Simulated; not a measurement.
{"formula": "ZrSi2O6", "space_group": "C2/c", "property": "dielectric response", "method": {"name": "r²SCAN perturbation theory, at 0 K", "program": "dft", "known_error": "In our tests against measurements, in r²SCAN, electronic permittivities under 5, in transition metals' compounds, were typically 10% off (4 crystals), and static ones under 20 were 4% off (85, mostly measured at room temperature)."}, "notes": ["The indices and the reflectance, at normal incidence, hold well below the gap and above the vibrations, and the polarisability is by Clausius and Mossotti's relation. A single permittivity is a mean over directions, and the single index and the reflectance follow from the mean electronic permittivity. The principal indices are listed lowest first, and the birefringence is their spread.", "Tensors have x along a and y in the plane of a and b, and a Born tensor is that of the atom at its site's listed position, with a row for each direction of the field. An element's sites are numbered in the structure's order.", "The listed frequencies are harmonic, at Γ and transverse, with each degenerate set given once. Stability away from Γ wasn't calculated.", "The remaining notes are on the crystal's structure and ground state.", "The gap in r²SCAN is typically 20 to 30% too narrow, by our tests."], "values": {"static_permittivity": 7.4, "electronic_permittivity": 2.99, "ionic_permittivity": 4.41, "refractive_index": 1.73, "principal_refractive_indices": [1.693, 1.743, 1.75], "birefringence": 0.057, "reflectance_below_the_gap": 0.071, "electronic_polarisability_Å3_per_formula_unit": 11.0, "static_permittivity_tensor": [[8.06, 0, 0.3], [0, 7.45, 0], [0.3, 0, 6.7]], "electronic_permittivity_tensor": [[3.04, 0, 0.06], [0, 3.04, 0], [0.06, 0, 2.89]], "born_charges_e": [{"site": "Zr", "mean": 4.76, "tensor": [[5.07, 0, 0.16], [0, 4.88, 0], [-0.04, 0, 4.32]]}, {"site": "Si", "mean": 3.63, "tensor": [[3.59, 0.95, 0.07], [0.39, 3.69, 0.07], [0.19, 0.13, 3.62]]}, {"site": "O1", "mean": -2.13, "tensor": [[-2.36, -0.56, -0.48], [-0.51, -1.66, 0.51], [-0.36, 0.49, -2.36]]}, {"site": "O2", "mean": -2.07, "tensor": [[-2.26, -1.39, 0.01], [-1.32, -2.86, -0.01], [-0.04, -0.14, -1.1]]}, {"site": "O3", "mean": -1.81, "tensor": [[-1.5, -0.26, 0.33], [-0.25, -1.61, 0.8], [0.23, 0.73, -2.32]]}], "infrared_active_frequencies_cm-1": [110, 169, 190, 229, 245, 276, 295, 357, 373, 374, 384, 448, 454, 508, 585, 591, 648, 803, 820, 824, 990, 995, 1060, 1105], "permittivity_that_each_adds": [0.03, 0.27, 0.21, 0.15, 0.05, 0.79, 0.01, 0.15, 0.0, 0.43, 0.19, 0.81, 0.05, 0.01, 0.18, 0.04, 0.13, 0.0, 0.01, 0.39, 0.05, 0.24, 0.18, 0.04], "other_optical_frequencies_cm-1": [96, 116, 141, 157, 176, 214, 215, 263, 292, 330, 338, 349, 365, 384, 453, 487, 532, 584, 589, 689, 806, 840, 891, 941, 1038, 1063, 1110], "highest_polar_longitudinal_frequency_cm-1": 1186}, "structure": {"cell": {"a": 9.901, "b": 9.202, "c": 5.373, "beta": 109.2}, "sites": [["Zr", "4e", 0, 0.1175, 0.25], ["Si", "8f", 0.2011, 0.4208, 0.2432], ["O", "8f", 0.1228, 0.0643, 0.6418], ["O", "8f", 0.1447, 0.2553, 0.2124], ["O", "8f", 0.1442, 0.4998, 0.9595]], "relaxed_in": "r²SCAN", "starting_structure": "a calculated one from the Alexandria database"}, "ground_state": {"method": "r²SCAN", "program": "dft", "energy_above_hull_meV_per_atom": 58, "magnetic_order": "none"}, "notes_on_the_results": {"notes": ["Of the 4.41 that the ions add to the mean permittivity, 0.81 comes from the vibration at 448 cm⁻¹ (kinetic energy 77% O and 18% Si), 0.79 from that at 276 cm⁻¹ (74% O, 14% Zr and 12% Si) and 0.43 from that at 374 cm⁻¹ (77% O and 15% Zr). The lowest vibration that adds 0.1 or more is at 169 cm⁻¹ (58% O, 28% Zr and 14% Si), and adds 0.27. The polar vibrations' mean frequency, weighted by what each adds and taken over inverse squares, is 326 cm⁻¹. That leaves out those under 169 cm⁻¹, which together add only 0.03.", "The lowest optical vibration's kinetic energy is 55% O, 35% Si and 10% Zr, and the highest one's 88% O and 12% Si.", "The structure's symmetry forbids piezoelectricity."]}, "run_times": {"this_property": ["r²SCAN DFPT Γ-point phonons, permittivity and Born charges with their ground state (18 atoms, 45 k-points, further k-points of its own for the field's response): 26 s on 16 vCPUs (AMD EPYC)."]}}